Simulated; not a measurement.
{"formula": "AgCdInS3", "space_group": "Cm", "property": "point defect", "of": {"defect": "Li on Cd's site"}, "method": {"name": "r²SCAN+rVV10 supercell at one k-point, searched from several starting structures in PBEsol, corrected for its size, and set against HSE06's band edges", "program": "VASP 6.6.1, with our DFT code for the band edges and the permittivity, and pydefect 0.10.1 for the correction", "known_error": "Twenty-four acceptors' levels were 0.26 eV from measured ones on average, and mostly too deep; formation energies were 0.5 eV off for Schottky and Frenkel pairs, nearly all in halides, and a like calculation of neutral oxygen vacancies was 0.8 eV off."}, "notes": ["Charges from +1 to −1 were calculated, in a supercell of 48 atoms whose images lie 10.0 Å apart. There, at one mean-value k-point, away from Γ, VASP relaxed seven defect structures with PBEsol, and then, with r²SCAN+rVV10, the best at each charge that the defect held. A relaxation stops, often at its first step in the second functional, once it is predicted to gain under 4 meV more in the first or 8 meV in the second, and that gain is counted. One that runs out of steps may have up to 50 meV left. The size correction (after Kumagai and Oba) uses a static permittivity of 9.2 to 10.3 by axis.", "Only the nearest neighbours are listed, so longer bonds may be left out.", "The remaining notes are on the crystal's structure and ground state.", "r²SCAN+rVV10 puts Cu's and Ag's filled d levels too high, so such a compound's gap is typically 0.6 to 1.1 eV too narrow, and can close."], "caution": "Some of these results are doubtful; see the notes after them.", "structure": {"cell": {"a": 13.647, "b": 4.076, "c": 5.87, "beta": 115.59}, "sites": [["Ag", "2a", 0, 0, 0], ["Cd", "2a", 0.3358, 0, 0.3373], ["In", "2a", 0.6627, 0, 0.6511], ["S", "2a", 0.167, 0, 0.9073], ["S", "2a", 0.5004, 0, 0.2547], ["S", "2a", 0.829, 0, 0.5848]], "relaxed_in": "r²SCAN+rVV10", "starting_structure": "a calculated one, made by putting other elements into a structure from the Materials Project or the Crystallography Open Database and relaxing it with the learned potential PET-OMat"}, "values": {"host_band_gap_eV": 1.25, "stable_charges": [0, -1], "further_charges_may_be_stable": true, "transition_levels": [{"charges": "0/-1", "above_valence_band_eV": null, "below_conduction_band_eV": null}], "formation_energy_with_fermi_level_at_valence_band_top_eV": {"0": null, "-1": 0.93}, "formation_energy_with_fermi_level_in_mid_gap_eV": 0.3, "growth_for_these_energies": {"favours_the_defect": "most", "chemical_potentials_from_elements_at_0_K_eV": {"Li": -2.38, "Cd": -1.49}, "in_equilibrium_with": ["the phases into which the crystal would decompose, in its place", "solid Ag₂S from the Materials Project", "solid CdS from the Materials Project", "solid CdIn₂S₄ from the Materials Project", "solid AgS₂ (structure by analogy)", "solid LiInS₂ from the Materials Project"]}}, "ground_state": {"method": "r²SCAN+rVV10", "program": "our DFT code", "energy_above_hull_meV_per_atom": 20, "magnetic_order": "none"}, "notes_on_the_results": {"notes": ["Aligned by the mean electrostatic potential, HSE06's valence-band top lies 0.46 eV below r²SCAN+rVV10's, and its conduction-band bottom 0.24 eV above r²SCAN+rVV10's, whose gap is 0.55 eV with the supercell's settings. Unless it is said below, a deep level stays put while those edges move, so its depth changes by that edge's shift.", "The level (0/−1) isn't settled: at a charge of 0, the search for a trapped hole found only one that has at most a quarter of its orbital on any one atom, and whose depth this method can't give. It isn't known whether the defect can turn positive.", "At a charge of −1, it has 4 S at 2.40 to 2.49 Å, where Cd had 4 S at 2.49 to 2.58 Å.", "These energies put the crystal 20 meV per atom above its competing phases of other formulas, which is within the functional's error, so it is taken as level with them, which narrows the chemical potentials' range or fixes them.", "These further numbers aren't settled. A state at a charge of 0 isn't counted, since a carrier might trap itself more deeply. If it is counted, then by r²SCAN+rVV10's own states, at +1, 0 and −1, (0/−1) lies 0.14 eV inside the valence band. A carrier in a wide orbital is counted from its band edge there, and moves with it from r²SCAN to HSE06. The energy of a hole in a wide orbital depends on the cell. At its one k-point, the perfect crystal's highest filled level lies 0.33 eV below the valence-band top. At a charge of 0 the search for a trapped hole found one that is bound by 0.26 eV, but only 18% of it lies on its leading atom. The distortion that traps the hole costs 0.16 eV, so that its light would peak at 0.83 eV.", "These numbers aren't settled, and are only for information. With the Fermi level at the valence-band top, the formation energy came out at 0.79 eV or less at a charge of 0. A bound isn't a run's energy, but that of the next charge with a weakly bound carrier added.", "With the Fermi level at the valence-band top, the formation energy is 1.54 eV at a charge of +1. By these runs that charge is never stable, and in a larger cell the defect may not keep it.", "With the Fermi level less than 0.33 eV below the conduction-band bottom its energy is below zero, so it would form until it had pushed the Fermi level back."]}, "run_times": {"this_property": ["Our DFT code, r²SCAN single point, 2 runs (6 atoms): 6 s (64 k-points) and 18 s (243 k-points) on 4 vCPUs (Intel Xeon).", "Our DFT code, r²SCAN single point with band energies, 2 runs (6 atoms, 144 k-points): 10 s (bands at 10 k-points) and 29 s (bands at 283 k-points) on 4 vCPUs (Intel Xeon).", "Our DFT code, HSE06 single point with band energies (6 atoms, 135 k-points, bands at 1 k-point): 2.4 min on 16 vCPUs (Intel Xeon).", "Our DFT code, r²SCAN single point with band energies (6 atoms, 135 k-points, bands at 4 k-points): 5 s on 4 vCPUs (Intel Xeon 6975P-C).", "Our DFT code, r²SCAN DFPT Γ-point phonons, permittivity and Born charges with their ground state (6 atoms, 243 k-points, further k-points of its own for the field's response): 7 s on one H100 GPU.", "pydefect, finite-size charge corrections, 14 runs: 2 to 3 s each on 4 vCPUs, summing to 35 s.", "Its runs, timed or not, include those on the perfect crystal, and any on an element, but not those behind its hull of competing phases."]}}